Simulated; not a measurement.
{"formula": "Ca2ScWO6", "space_group": "P2_1/c", "property": "relaxed structure and formation energy", "method": {"name": "r²SCAN+U (U = 3 eV on W)", "program": "dft", "known_error": "On oxides and halides with a U in our tests, it missed measured formation enthalpies by 0.03 eV per atom and volumes by 1% on average. Its competing phases and elements may have used one too. Put on one zero, their energies agreed within 0.13 meV per atom in nine of ten, but about one magnetic run in fifty ended in another state."}, "notes": ["A learned potential took the relaxation's first steps, and DFT finished it. No distortion of lower symmetry was looked for, except any that an order of spins or orbitals brings, so the crystal may be unstable against one.", "The values with spin–orbit coupling rest on a further run, with no atom moved and the spins started along c. All the others leave it out.", "The hull is built from a list of measured and predicted phases of these elements, in the same method. Most of those were relaxed by a learned potential and then loosely by DFT, which in a few left the potential's cell as it was.", "The energies of the metals with a U, and of O₂, F₂ and Cl₂, each have a shift that is fitted to measured formation enthalpies.", "A label such as O1 counts that element's sites, in the structure's order.", "The formation energy is relative to fcc Ca, hcp Sc (ferromagnetic in r²SCAN, unlike the real metal; the moments lower that metal by about 40 meV per Sc atom), W's fitted energy and O₂'s fitted energy.", "Our list of phases has no other structure of this formula, so none was compared.", "The formation energy isn't corrected for spin–orbit coupling.", "The gap in r²SCAN+U may be too narrow, but a U on Mo or W can also open a gap in a crystal that is really a metal.", "The magnetic orders were compared without spin–orbit coupling, which is strong on W, and can change which is lowest.", "r²SCAN+U can choose the wrong magnetic order, or give one to a crystal that really has none.", "A U can give moments to a compound with one d electron that really has none, as it does the metal SrVO₃, and VO₂, whose ions really pair."], "caution": "Some of these results are doubtful; see the notes after them.", "values": {"formation_energy_eV_per_atom": -3.179, "energy_above_hull_meV_per_atom": 18, "band_gap_eV": 1.04, "gap_is_direct": false, "least_direct_gap_eV": 1.22, "density_g_per_cm3": 5.56, "volume_Å3_per_atom": 12.1, "magnetic_order": "ferromagnetic", "kind_of_order_is_decided_in_this_method": false, "net_moment_μB_per_formula_unit": 1.0, "band_gap_with_spin_orbit_eV": 1.04, "dimensions_of_bonding": 3, "is_polar": false, "nearest_neighbours_Å": {"W–O": 1.92, "Sc–O": 2.08, "Ca–O": 2.31}, "neighbours": {"Ca": "8 O at 2.31 to 2.74 Å [1 more O at 3.24 Å]", "Sc": "6 O (4 at 2.08 and 2 at 2.14 Å) [ScO₆ octahedron]", "W": "6 O (2 at 1.92 and 4 at 2.01 Å) [WO₆ octahedron]", "O1": "1 W at 1.92 Å, 1 Sc at 2.14 Å and 3 Ca (1 at 2.39, 1 at 2.66 and 1 at 2.74 Å)", "O2": "1 W at 2.01 Å, 1 Sc at 2.08 Å (W–O–Sc 148°) and 3 Ca (1 at 2.36, 1 at 2.64 and 1 at 2.73 Å)", "O3": "1 W at 2.01 Å, 1 Sc at 2.08 Å and 2 Ca at 2.31 and 2.40 Å"}, "shortest_distances_of_other_pairs_Å": {"Ca–W": 3.18, "Ca–Sc": 3.2, "Ca–Ca": 3.86, "Sc–W": 3.92}, "lowest_mixture_of_other_formulas": [{"formula": "Ca3WO6", "space_group": "R-3", "share_of_atoms": 0.583, "formation_energy_eV_per_atom": -3.064, "structure_is_from": "the Materials Project"}, {"formula": "Sc2O3", "space_group": "Ia-3", "share_of_atoms": 0.25, "formation_energy_eV_per_atom": -3.946, "structure_is_from": "the Materials Project"}, {"formula": "CaWO4", "space_group": "I4_1/a", "share_of_atoms": 0.15, "formation_energy_eV_per_atom": -2.815, "structure_is_from": "the Materials Project"}, {"formula": "W", "share_of_atoms": 0.017}], "energy_above_that_mixture_meV_per_atom": 18}, "structure": {"cell": {"a": 5.461, "b": 5.633, "c": 9.631, "beta": 125.2}, "sites": [["Ca", "4e", 0.2435, 0.0533, 0.752], ["Sc", "2a", 0, 0, 0], ["W", "2d", 0.5, 0, 0.5], ["O", "4e", 0.1674, 0.1874, 0.4554], ["O", "4e", 0.2552, 0.7044, 0.4486], ["O", "4e", 0.3504, 0.0324, 0.2556]], "relaxed_in": "r²SCAN+U (U = 3 eV on W)", "before_relaxation": {"source": "a calculated one from the Alexandria database", "space_group": "P2_1/c", "cell": {"a": 5.54, "b": 5.682, "c": 9.683, "beta": 124.52}, "sites": [["Ca", "4e", 0.2368, 0.0498, 0.7467], ["Sc", "2a", 0, 0, 0], ["W", "2d", 0.5, 0, 0.5], ["O", "4e", 0.1513, 0.1984, 0.4487], ["O", "4e", 0.2633, 0.7143, 0.4494], ["O", "4e", 0.3502, 0.0359, 0.2536]]}}, "notes_on_the_results": {"notes": ["Another state ties with parallel spins, which are shown by convention.", "Through its 8 O, Ca shares faces with 1 Sc and 1 W, edges with 4 Ca, 2 Sc and 2 W, and corners with 6 Ca, 1 Sc and 1 W. Through its 6 O, Sc shares faces with 2 Ca, edges with 4 Ca, and corners with 2 Ca and 6 W. Through its 6 O, W shares faces with 2 Ca, edges with 4 Ca, and corners with 2 Ca and 6 Sc.", "The Ca₃WO₆ in the mixture lies 8 meV per atom below a measured form, which is in space group P2_1/c (COD 1563081).", "The lowest calculated mixture of competing phases rests on the fitted energy of W, with which that metal's compounds are usually off by 0.1 eV for each of its atoms, and seldom by over 0.3. Alloys and other metal-rich compounds of W are left out in r²SCAN+U, and one of them might lower the mixture.", "The magnetic order is undecided, since the lowest states are too close to rank with confidence.", "The gap depends on the order: in r²SCAN+U and on the same k-points, another state, with opposed spins and no net moment, has a gap that is 0.32 eV wider.", "Occupations of the d shells' natural orbitals, out of 1 for each spin, with U = 3 eV on W: W, majority 0.97, 0.38, 0.36, 0.31, 0.29 and minority 0.36, 0.35, 0.27, 0.26, 0.22.", "The electrons with a U may settle in several states, and this is the lowest that a search found in this cell.", "The band gap is indirect, from the zone-boundary point k = (0.5, 0, −1) to Γ. Both edges of the gap belong to the majority spin. The least direct gap within one spin lies at a point near k = (0.03, 0, 0.41). Here k is in the reciprocal axes of the conventional cell."]}, "run_times": {"relaxation_and_ground_state": ["The learned potential PET-MAD, first guess at the structure, which DFT may not use (20 atoms): 13 s on 4 vCPUs (AMD EPYC).", "r²SCAN+U single point, 9 runs (20 atoms): from 11 s (24 k-points, spin-polarised, light settings) to 33 s (36 k-points, spin-polarised) on 4 vCPUs (AMD EPYC), summing to 3.2 min.", "r²SCAN+U single point, 10 runs (spin-polarised): from 11 s (20 atoms, 36 k-points, light settings) to 52 s (40 atoms, 80 k-points) on 16 vCPUs (AMD EPYC), summing to 4.5 min.", "r²SCAN+U search for the lowest filling of the orbitals, 2 runs (20 atoms, 12 k-points, spin-polarised, light settings): 18 s to 3.2 min each on 4 vCPUs (AMD EPYC).", "r²SCAN+U relaxation (20 atoms, 72 k-points, spin-polarised, 15 steps): 62 s on 16 vCPUs (AMD EPYC).", "r²SCAN+U single point with band energies, 4 runs (20 atoms, spin-polarised): from 14 s (24 k-points, bands at 21 k-points) to 35 s (160 k-points, bands at 92 k-points) on 16 vCPUs (AMD EPYC), summing to 92 s.", "r²SCAN+U+SOC single point with band energies (20 atoms, 24 k-points, bands at 21 k-points): 92 s on 16 vCPUs (AMD EPYC).", "Together these used 2.8 vCPU-hours."]}}